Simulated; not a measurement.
{"material": "amorphous Si₃₆B₃₅Al₂₉ oxide", "nominal_atomic_percent": {"Al": 10.82, "B": 13.06, "O": 62.69, "Si": 13.43}, "how_its_cells_were_made": "The learned potential PET-MAD-S 1.6 cooled 6 melts of about 100 atoms (starting temperature 4200 to 4400 K) at 120 K/ps, with its pressure corrected to DFT's, to 45% of their starting temperature, and then to 300 K in a few ps. VASP, in r²SCAN+rVV10 without spin, then relaxed each glass's atoms and volume at 0 K. Springs kept the hot anions from pairing. So fast a quench leaves more disorder than a real glass has, and the composition may really crystallise or unmix.", "caution": "Some of these results are doubtful; see the notes after them.", "cell": "Number 1 of 6. One cell's values scatter about the glass's.", "atoms_in_the_cell": {"Al": 11, "B": 13, "O": 62, "Si": 13}, "structure": {"method": "A learned potential's quench, last relaxed in r²SCAN+rVV10 by our DFT code.", "cubic_cell_side_angstrom": 10.944, "positions_angstrom": {"Al": [[5.81, 3.95, 5.55], [2.9, 5.67, 5.03], [1.04, 8.18, 9.59], [4.59, 9.4, 8.23], [6.41, 1.95, 10.48], [3.07, 6.8, 8.43], [7.61, 7.32, 0.92], [3.49, 7.25, 2.57], [4.36, 4.18, 10.13], [0.68, 8.83, 6.95], [1.71, 9.47, 1.11]], "B": [[10.45, 0.03, 2.48], [5.46, 2.7, 8.1], [6.95, 8.34, 9.26], [4.22, 4.65, 3.32], [3.91, 7.55, 5.98], [3.43, 0.57, 7.71], [6.14, 9.63, 1.81], [4.51, 0.01, 0.45], [6.12, 0.51, 3.58], [9.54, 9.69, 4.44], [10.9, 5.03, 5.4], [6.68, 6.18, 7.36], [2.36, 10.93, 10.08]], "O": [[10.55, 8.7, 8.52], [1.9, 8.09, 7.97], [5.78, 10.31, 2.97], [4.96, 1.22, 0.09], [0.37, 6.94, 2.84], [4.34, 6.95, 1.04], [9.18, 9.83, 5.77], [7.82, 1.18, 0.03], [7.08, 8.69, 1.82], [6.84, 5.84, 1.43], [5.23, 1.0, 4.55], [10.27, 3.96, 5.98], [3.14, 10.72, 0.39], [2.93, 4.33, 0.11], [6.4, 7.5, 10.38], [10.06, 6.01, 4.93], [5.34, 9.89, 0.72], [7.61, 3.37, 1.99], [3.73, 7.3, 4.63], [8.27, 8.55, 9.68], [2.66, 1.45, 7.09], [4.64, 0.17, 7.13], [5.11, 4.13, 2.47], [3.18, 5.52, 3.08], [1.31, 5.11, 5.3], [6.22, 9.35, 8.74], [6.99, 0.17, 6.28], [9.97, 10.78, 3.78], [5.91, 3.7, 0.04], [0.93, 10.5, 6.77], [1.52, 9.79, 10.18], [9.45, 2.68, 3.85], [9.28, 6.94, 1.02], [2.67, 8.64, 2.26], [1.82, 1.28, 9.97], [9.69, 0.9, 1.76], [0.23, 1.83, 7.96], [4.3, 4.43, 4.72], [1.77, 6.29, 9.58], [0.59, 10.4, 2.02], [9.07, 1.6, 6.21], [3.47, 6.36, 6.7], [0.68, 7.95, 0.41], [0.5, 5.37, 0.73], [7.1, 7.13, 8.03], [3.96, 8.15, 9.44], [0.61, 1.79, 5.37], [6.26, 5.21, 6.67], [10.22, 2.08, 10.4], [9.82, 10.43, 10.49], [9.48, 8.44, 3.91], [4.38, 8.57, 6.67], [0.94, 3.8, 9.52], [7.07, 3.5, 4.54], [6.45, 2.11, 8.73], [7.27, 1.16, 3.33], [5.5, 2.53, 6.63], [4.49, 5.85, 9.49], [8.82, 10.72, 8.13], [3.32, 10.72, 8.83], [0.65, 8.04, 5.4], [4.41, 3.35, 8.59]], "Si": [[9.37, 0.92, 0.19], [7.89, 2.67, 3.43], [8.56, 0.13, 6.6], [10.65, 7.38, 4.27], [5.63, 0.94, 6.09], [9.35, 9.63, 9.19], [6.42, 4.34, 1.5], [1.07, 1.13, 6.78], [1.54, 4.92, 10.51], [0.59, 2.22, 9.5], [4.79, 7.17, 10.49], [10.09, 2.5, 5.32], [10.84, 6.79, 1.28]]}}, "density": {"method": "The volume that VASP's r²SCAN+rVV10 gave after the learned potential's quench.", "known_error": "It was 4% from the measured density (root mean square) in 45 oxide glasses and dense films.", "g_per_cm3": 2.27}, "thermal_conductivity": {"method": "Calculated by the harmonic theory of Allen and Feldman, in r²SCAN+rVV10 without spin, by our plane-wave PAW DFT code. That relaxed the cell's atoms again at its volume, to 0.003 eV/Å, and found its force constants by perturbation theory, at 500 eV and Γ. They were interpolated to 4×4×4 wavevectors, with the long-ranged forces of the Born charges. A mode's diffusivity sums its couplings to the others by the heat flux, and we gave that sum's delta function a Gaussian's standard deviation of 1.6 meV, which is four spacings of the lower half of the modes. The modes have Bose–Einstein statistics, and the structure is frozen at every temperature. Anharmonicity, the long free paths of sound waves, any electrons' heat and a film's interfaces are left out.", "known_error": "It usually reads low, and it failed its check on films. For about 55 bulk oxide glasses at room temperature, it gave a median 0.8 of the measured value, and 0.65 to 1.1 for eight in ten. About a quarter of those were measured as diffusivities, which we multiplied by our own heat capacities. For 19 oxide and nitride films the median was 0.8 too, but that range was 0.5 to 1.6, and it predicted the changes between one laboratory's films no better than assuming none. In–Zn and In–Ga–Zn oxides read 0.45 to 0.75, and no oxide of Hf or Zr could be checked. Other temperatures are nearly unchecked, and the cold values can be much lower still, as Si₃N₄'s was at 100 K.", "at_300_k_w_per_m_k": 0.848, "along_x_y_and_z_at_300_k_w_per_m_k": [0.815, 0.857, 0.871], "by_temperature_w_per_m_k": {"100 K": 0.408, "150 K": 0.576, "200 K": 0.696, "250 K": 0.783, "300 K": 0.848, "400 K": 0.936, "500 K": 0.992, "600 K": 1.03}}, "dielectric_response": {"method": "Perturbation theory in r²SCAN+rVV10 by our DFT code, on a shifted 2×2×2 mesh, with the ions' part from the harmonic modes at Γ. One soft mode can dominate that part in a cell.", "known_error": "These weren't themselves checked against measurements. In 356 oxide cells both constants were a median 2% above those of a method in VASP, whose static constant erred by about 25% against measured oxides. That one was 1.6 to 1.8 times too high for five of nine films with much La or Zr, and only 0.4 to 0.6 of the four highest measured constants, those of Nb₂O₅, SrTa₂O₆, LaLuO₃ and a bismuth borate.", "electronic_dielectric_constant": 2.27, "static_dielectric_constant": 4.69, "mean_born_charges_e": {"Al": 2.76, "B": 2.17, "O": -1.62, "Si": 3.23}}, "notes_on_the_results": {"caution": ["In this cell, as last relaxed in r²SCAN+rVV10 by our DFT code, boron has only two neighbours within 2 Å at 1 of 13 sites. The learned potential's fast quench often leaves such atoms, which a real glass needn't have. In r²SCAN+rVV10, cells with them typically have a harmonic mode at 1,800 to 2,100 cm⁻¹, which cells without them lack."]}, "run_times": ["r²SCAN+rVV10 relaxation, perturbation theory with a field and Allen–Feldman sums in our DFT code (99 atoms): 349 s on 16 vCPUs (AMD EPYC)."]}